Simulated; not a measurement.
{"property": "core-level binding energies and their shifts (XPS)", "surface": "Mo(110), with half a layer of O in threefold hollows (2×1)", "species": "W(CO)6 (hexacarbonyltungsten), after a reaction on the surface. It is split into C5O5W (bonded to the surface's Mo and O) and CO (bonded to the surface's Mo). Within the adsorbate 1 W–C bond opened.", "structure_from": "r²SCAN+rVV10 in our DFT code relaxed it, after a search with a learned potential. That search was for the whole adsorbate and met this product on the way, so other products may lie lower, and the barrier to it wasn't calculated. In that functional it lies at -1.42 eV from the clean slab and the free adsorbate.", "series": ["Core levels of the products of the adsorption of compounds of W on Mo(110), with half a layer of O in threefold hollows (2×1), changing the ligands", "Core levels of the products of the adsorption of W(CO)6 on metals with adsorbed O, changing the metal, with its usual cover of O", "Core levels of the products of the adsorption of W(CO)6 on the metals, nitrides and oxides that meet in selective deposition, changing the surface"], "slab": "The slab was cut from the bulk crystal, with 4 atomic layers. The lowest 2 are held at the bulk's places. Here its cell has 64 Mo, 14 O, W and 6 C in all, on 1.12 nm², which makes 0.89 of the added species per nm². The pattern of O is borrowed from W(110).", "definition": "A binding energy is the energy that takes one electron out of that atom's core shell, with the other electrons relaxed and the nuclei held, as in the main line of an X-ray photoelectron spectrum (XPS). It counts from the Fermi level. For a shift from a gas, the clean face's work function is added. A shift is this line less the other, so that a positive one is a higher binding energy. Its initial-state part is the change in the depth of the shell's Kohn–Sham level without a hole, and its final-state part is the rest, which is negative where the hole is better screened. Satellites, multiplets and vibrations are left out.", "method": "Plane-wave PAW DFT in VASP 6.6.1, in r²SCAN, RPBE and PBEsol, all on that one structure, with a cutoff of 450 eV, real-space projectors, Gaussian smearing of 0.15 eV, a Γ-centred 3×3 mesh, and the Coulomb kernel cut off across the vacuum. The PAW files are Mo_sv, O, W_sv_GW and C. Each energy is the difference of two self-consistent total energies, with and without the hole (ΔSCF). The hole is spherical and has no spin, and the rest of the core is frozen. The runs have no spin. The electron goes to the Fermi level. Our own classical correction, for a charge and its mirror image with the calculated dipole, takes out the repulsion of the hole's periodic images. Charges are Bader's, from critic2, and count the hole's own. They're only a rough guide to a shift, since a hole makes its atom's basin swell, and the border between two atoms of one element moves easily. So a species' gain of Bader electrons overstates what the hole draws from the slab, most of all where its atom is bonded to the surface. A bond here is a distance within about 0.4 Å of the sum of two covalent radii.", "scale": "The calculation gives only differences, so each functional is made to match one measured line of each element, which no shift depends on: W 4f7/2 at 31.4 eV from the Fermi level in tungsten (as given by the X-Ray Data Booklet); O 1s at 539.9 eV in H2O gas (as given by Ozaki et al., 2016); C 1s at 290.84 eV in CH4 gas (as given by Wang and Chong, 2025); Mo 3d5/2 at 227.9 eV from the Fermi level in molybdenum (as given by the X-Ray Data Booklet).", "known_errors": "Our lab check was on faces of metals, clean and with atoms or small molecules. r²SCAN missed 19 measured shifts of the substrate's own top atoms by 0.07 eV on average, or 20% of their mean size (RPBE by 0.06 eV and PBEsol by 0.06 eV), and by 0.1 at most, and had the right sign in 15 of the 15 of 0.2 eV or more. It missed 34 binding energies by 0.20 eV on average, or 0.05% (RPBE by 0.26 eV and PBEsol by 0.27 eV), and by 0.7 at most. In a change of those from one species or surface to another it missed by 0.29 eV, or 23% of the changes' mean size. That met our own marks. It had no case like this one, with such a species on this sort of substrate, so these values' errors may be larger. A transition metal's own line in a compound is less sure: r²SCAN missed 6 measured shifts of Ti, Cr, Fe and Co between gases by 0.45 eV on average, or 18% (HSE06 by 0.30 eV). The scale of W is set in a metallic crystal, and carries over to other materials less well. On such scales r²SCAN's binding energies of gases were off from measurements by -0.1 to +0.1 eV for Sn, -1.2 to -0.3 eV for Ti, -1.1 to -0.3 eV for Cr, +0.3 to +0.4 eV for Fe and +0.2 to +0.9 eV for Co (at most 0.3%), and no other element was tested. A distance between such a line and another element's has that error too, and shifts between like compounds should be surer. On the molecules by which we chose the PAW files, r²SCAN's shifts differed on average from those of all-electron PySCF, whose whole core relaxes, by 0.07 eV for W (1%; 4 molecules; 0.03 eV in the final-state part alone), 0.03 eV for O (2%; 8 molecules; 0.05 eV in the final-state part alone), 0.05 eV for C (1%; 10 molecules; 0.03 eV in the final-state part alone) and 0.17 eV for Mo (3%; 4 molecules; 0.04 eV in the final-state part alone). In tests on Al, Cu or Ru, a line moved by 0.02 eV on average and 0.07 at most with the holes twice as far apart, at the same coverage (6 holes, in PBEsol); by 0.01 eV on average and 0.02 at most with a finer k-mesh (6 holes, in PBEsol); by 0.04 eV on average and 0.14 at most with a cutoff of 600 eV and exact projectors (6 holes, in r²SCAN). At the top of a tall species the holes' distance moved one by 0.11 eV. No thicker slab of a metal was tested. No shift of a surface species from a free molecule was checked against measurements, and such a one also has the error of the face's vacuum level. The lines are for this coverage, and include the field of the species in the other cells. In three PBEsol tests outside metals, a quarter of the coverage moved a line by 0.14 to 0.37 eV, or 14 to 27% of the species' change to the vacuum level. A line also depends on its structure: bonds 0.02 Å shorter moved one molecule's Hf 4f by 0.22 eV.", "substrate": {"about": "Its own lines are of a hole in a supercell of 64 atoms of the bulk crystal, at the slab's calculated lattice. The scales' crystals have lattices of their own, so even a pure metal's line can differ a little from the one that sets its scale.", "binding_energy_eV": {"Mo 3d5/2": {"r²SCAN": 227.9, "RPBE": 227.9, "PBEsol": 227.9}}, "clean_face's_work_function_eV": {"r²SCAN": 5.09, "RPBE": 4.9, "PBEsol": 5.16}, "work_function_with_the_species_in_r²SCAN_eV": 5.19}, "lines": [{"line": "W 4f7/2", "atom": "W1", "which_is": "W in C5O5W, bonded to 5 C, and to O of the surface", "atoms_like_it_with_itself": 1, "bond_lengths_ang": {"C": [1.99, 1.99, 2.03, 2.08, 2.09], "surface O": [2.18]}, "height_over_the_clean_face's_outermost_heavy_atom_ang": 1.9, "binding_energy_eV": {"r²SCAN": 31.5, "RPBE": 31.5, "PBEsol": 31.45}, "in_r²SCAN": {"bader_charge_without_and_with_the_hole_e": [1.62, 1.37], "species'_gain_of_bader_electrons_with_the_hole": 0.74, "correction_for_the_hole's_images_already_included_eV": -0.03}}, {"line": "O 1s", "atom": "O2", "which_is": "O in C5O5W, bonded to C, and to Mo of the surface", "atoms_like_it_with_itself": 1, "bond_lengths_ang": {"C": [1.17], "surface Mo": [2.56]}, "height_over_the_clean_face's_outermost_heavy_atom_ang": 1.3, "binding_energy_eV": {"r²SCAN": 532.33, "RPBE": 532.24, "PBEsol": 532.36}, "in_r²SCAN": {"bader_charge_without_and_with_the_hole_e": [-1.19, -0.76], "species'_gain_of_bader_electrons_with_the_hole": 0.71, "correction_for_the_hole's_images_already_included_eV": -0.01}}, {"line": "C 1s", "atom": "C3", "which_is": "C in CO, bonded to O, and to 3 Mo of the surface", "atoms_like_it_with_itself": 1, "bond_lengths_ang": {"O": [1.17], "surface Mo": [2.0, 2.51, 2.61]}, "height_over_the_clean_face's_outermost_heavy_atom_ang": 0.6, "binding_energy_eV": {"r²SCAN": 285.12, "RPBE": 285.03, "PBEsol": 285.25}, "in_r²SCAN": {"bader_charge_without_and_with_the_hole_e": [0.61, -0.06], "species'_gain_of_bader_electrons_with_the_hole": 1.13, "correction_for_the_hole's_images_already_included_eV": 0.0}}, {"line": "O 1s", "atom": "O4", "which_is": "O in CO, bonded to C", "atoms_like_it_with_itself": 1, "bond_lengths_ang": {"C": [1.17]}, "height_over_the_clean_face's_outermost_heavy_atom_ang": 1.6, "binding_energy_eV": {"r²SCAN": 531.25, "RPBE": 531.2, "PBEsol": 531.31}, "in_r²SCAN": {"bader_charge_without_and_with_the_hole_e": [-1.13, -0.74], "species'_gain_of_bader_electrons_with_the_hole": 0.99, "correction_for_the_hole's_images_already_included_eV": 0.0}}, {"line": "C 1s", "atom": "C5", "which_is": "C in C5O5W, bonded to O and W", "atoms_like_it_with_itself": 5, "bond_lengths_ang": {"O": [1.14], "W": [2.08]}, "height_over_the_clean_face's_outermost_heavy_atom_ang": 2.6, "binding_energy_eV": {"r²SCAN": 286.13, "RPBE": 285.93, "PBEsol": 286.15}, "in_r²SCAN": {"bader_charge_without_and_with_the_hole_e": [0.93, 0.28], "species'_gain_of_bader_electrons_with_the_hole": 0.86, "range_of_the_like_atoms'_initial-state_shifts_from_this_one_eV": [-0.26, 0.3], "correction_for_the_hole's_images_already_included_eV": -0.01}}, {"line": "O 1s", "atom": "O6", "which_is": "O in C5O5W, bonded to C", "atoms_like_it_with_itself": 3, "bond_lengths_ang": {"C": [1.15]}, "height_over_the_clean_face's_outermost_heavy_atom_ang": 1.8, "binding_energy_eV": {"r²SCAN": 532.52, "RPBE": 532.43, "PBEsol": 532.51}, "in_r²SCAN": {"bader_charge_without_and_with_the_hole_e": [-1.14, -0.73], "species'_gain_of_bader_electrons_with_the_hole": 0.69, "range_of_the_like_atoms'_initial-state_shifts_from_this_one_eV": [-0.26, 0.22], "correction_for_the_hole's_images_already_included_eV": -0.02}}, {"line": "O 1s", "atom": "O7", "which_is": "O in C5O5W, bonded to C", "atoms_like_it_with_itself": 1, "bond_lengths_ang": {"C": [1.13]}, "height_over_the_clean_face's_outermost_heavy_atom_ang": 3.3, "binding_energy_eV": {"r²SCAN": 533.03, "RPBE": 532.93, "PBEsol": 533.0}, "in_r²SCAN": {"bader_charge_without_and_with_the_hole_e": [-1.11, -0.72], "species'_gain_of_bader_electrons_with_the_hole": 0.85, "correction_for_the_hole's_images_already_included_eV": -0.02}}, {"line": "Mo 3d5/2", "atom": "Mo8", "which_is": "surface Mo bonded to 2 O and 10 Mo, and to C of the species", "atoms_like_it_with_itself": 1, "bond_lengths_ang": {"O": [2.06, 2.07], "Mo": "2.63 to 3.23", "species C": [2.51]}, "height_over_the_clean_face's_outermost_heavy_atom_ang": -1.2, "binding_energy_eV": {"r²SCAN": 228.2, "RPBE": 228.16, "PBEsol": 228.15}, "shifts": [{"from": "the substrate's own line", "eV": {"r²SCAN": 0.3, "RPBE": 0.26, "PBEsol": 0.26}, "initial-state_part_in_r²SCAN_eV": 0.36, "final-state_part_in_r²SCAN_eV": -0.06}], "in_r²SCAN": {"bader_charge_without_and_with_the_hole_e": [0.66, 0.2], "correction_for_the_hole's_images_already_included_eV": 0.0}}, {"line": "O 1s", "atom": "O9", "which_is": "surface O bonded to 3 Mo, and to W of the species", "atoms_like_it_with_itself": 1, "bond_lengths_ang": {"Mo": [2.07, 2.07, 2.12], "species W": [2.18]}, "height_over_the_clean_face's_outermost_heavy_atom_ang": 0.1, "binding_energy_eV": {"r²SCAN": 530.77, "RPBE": 530.82, "PBEsol": 531.07}, "in_r²SCAN": {"bader_charge_without_and_with_the_hole_e": [-1.18, -0.8], "correction_for_the_hole's_images_already_included_eV": 0.0}}, {"line": "Mo 3d5/2", "atom": "Mo10", "which_is": "surface Mo bonded to O and 10 Mo, and to C of the species", "atoms_like_it_with_itself": 2, "bond_lengths_ang": {"O": [2.1], "Mo": "2.65 to 3.30", "species C": [2.0]}, "height_over_the_clean_face's_outermost_heavy_atom_ang": -1.0, "binding_energy_eV": {"r²SCAN": 228.06, "RPBE": 228.02, "PBEsol": 228.0}, "shifts": [{"from": "the substrate's own line", "eV": {"r²SCAN": 0.16, "RPBE": 0.12, "PBEsol": 0.11}, "initial-state_part_in_r²SCAN_eV": 0.22, "final-state_part_in_r²SCAN_eV": -0.06}], "in_r²SCAN": {"bader_charge_without_and_with_the_hole_e": [0.64, 0.19], "correction_for_the_hole's_images_already_included_eV": 0.0}}, {"line": "Mo 3d5/2", "atom": "Mo11", "which_is": "surface Mo bonded to 2 O and 10 Mo, and to O of the species", "atoms_like_it_with_itself": 1, "bond_lengths_ang": {"O": [2.05, 2.06], "Mo": "2.60 to 3.20", "species O": [2.56]}, "height_over_the_clean_face's_outermost_heavy_atom_ang": -1.1, "binding_energy_eV": {"r²SCAN": 228.29, "RPBE": 228.24, "PBEsol": 228.24}, "shifts": [{"from": "the substrate's own line", "eV": {"r²SCAN": 0.4, "RPBE": 0.34, "PBEsol": 0.34}, "initial-state_part_in_r²SCAN_eV": 0.47, "final-state_part_in_r²SCAN_eV": -0.07}], "in_r²SCAN": {"bader_charge_without_and_with_the_hole_e": [0.68, 0.22], "correction_for_the_hole's_images_already_included_eV": 0.0}}], "agreement_of_the_functionals": {"shifts_whose_sign_they_agree_on": 3, "shifts_whose_sign_they_disagree_on": 0, "their_mean_span": "0.05 eV, or 18% of the shifts' mean size"}, "clean_face's_top_atoms'_binding_energies_in_r²SCAN_eV": ["O bonded to 3 Mo, 0.0 Å deep: 530.12", "Mo bonded to 2 O and 10 Mo, 1.1 Å deep: 228.29", "Mo bonded to O and 10 Mo, 1.2 Å deep: 228.05", "Mo bonded to 14 Mo, 3.4 Å deep: 228.01"], "structure": {"about": "In Å, with z along the outward normal. The atoms with lines are numbered, and the rest of the species and the slab's nearest atoms follow.", "cell_ang": [[10.891, 0.0, 0.0], [-3.63, 10.268, 0.0], [0.0, 0.0, 23.0]], "atoms": ["W1 0.00 0.00 0.00", "O2 -1.25 -2.83 -0.59", "C3 4.02 0.23 -1.35", "O4 3.66 0.59 -0.29", "C5 1.57 -1.20 0.65", "O6 -2.46 2.00 -0.11", "O7 1.54 2.48 1.38", "Mo8 2.39 -0.57 -3.09", "O9 1.09 0.44 -1.84", "Mo10 5.03 -0.42 -2.94", "Mo11 -2.08 -3.12 -2.99", "C -1.58 1.26 -0.20", "C -0.88 -0.39 1.74", "O -1.40 -0.62 2.74", "C 1.01 1.62 0.87", "C -0.84 -1.73 -0.53", "O 2.34 -1.87 1.14", "O -3.57 -2.18 -1.93", "O 1.93 -2.20 -1.92", "O -2.66 -4.79 -1.93", "Mo 1.53 2.04 -3.08", "O 6.63 0.41 -1.88", "Mo -0.43 -0.46 -3.01", "Mo 0.51 -3.02 -3.13", "Mo 4.13 2.14 -3.12", "Mo 1.50 -1.78 -5.25", "O 0.14 2.97 -1.92", "Mo 3.37 -3.11 -3.03", "Mo -3.01 -0.55 -3.06", "Mo -1.19 -5.70 -3.04", "Mo -3.03 -4.36 -5.25", "Mo 3.33 0.77 -5.30", "Mo 5.94 -3.03 -3.10", "Mo -1.22 -1.80 -5.29", "Mo 6.07 0.78 -5.26", "Mo 4.23 -1.80 -5.29", "Mo 9.58 2.13 -3.12", "Mo 0.60 0.77 -5.25", "Mo 6.98 2.01 -3.07", "Mo -4.04 -5.58 -3.11", "Mo -0.32 -4.36 -5.30"]}, "run_times": ["the ground state of a slab in VASP, in PBEsol and then RPBE and then r²SCAN (85 atoms): 3,586 s on 16 vCPUs (AMD EPYC).", "a core hole of a slab in VASP, in PBEsol and then RPBE and then r²SCAN, 11 runs (85 atoms): 2,605 to 7,164 s each on 16 vCPUs (AMD EPYC, Intel Xeon)."]}